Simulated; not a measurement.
{"formula": "KLi2TlF6", "space_group": "R3", "property": "refractive index and optical absorption", "method": {"name": "r²SCAN by independent particles, moved to HSE06's gap, without excitons, local fields, phonons or spin–orbit coupling", "program": "dft", "known_error": "In our tests on 54 crystals with direct gaps over 1.2 eV, it missed the refractive index measured below the gap by 3% on average, while Abbe numbers were about a quarter too high, and absorption near the edge was often only half the measured."}, "notes": ["If p, d or f levels of Tl form a band edge, spin–orbit coupling mixes them, which can brighten a weak or forbidden transition, though not one that parity forbids, and can shrink the spread between polarisations.", "The onsets rest on HSE06's gap, which is too narrow in such halides, and leave out excitons, which lower a real edge and so take back part of that error. In our tests on five, that gap lay from 1.5 eV under the measured edge of absorption to 0.3 above it.", "The remaining notes are on the crystal's structure and ground state.", "The gap of a halide in r²SCAN is typically 25 to 35% too narrow, by our tests."], "values": {"refractive_index_at_long_wavelengths": 1.53, "electronic_permittivity": 2.34, "refractive_index_at_589_nm": 1.55, "refractive_index_at_589_nm_by_polarisation": {"across c": 1.56, "along c": 1.53}, "birefringence_at_long_wavelengths": 0.025, "birefringence_at_589_nm": 0.027, "abbe_number": 44, "onset_of_direct_absorption_at_1_per_μm_eV": 5.26, "onset_above_band_gap_eV": 0.34, "onset_of_direct_absorption_at_10_per_μm_eV": 5.67, "direct_absorption_at_589_nm_per_μm": 0, "efficiency_of_an_ideal_solar_cell_0.5_μm_thick_by_direct_absorption_percent": 0.0}, "structure": {"cell": {"a": 5.519, "c": 14.406}, "sites": [["K", "3a", 0, 0, 0], ["Li", "3a", 0, 0, 0.2409], ["Li", "3a", 0, 0, 0.7369], ["Tl", "3a", 0, 0, 0.5269], ["F", "9b", 0.0106, 0.3735, 0.4759], ["F", "9b", 0.1253, 0.7803, 0.3029]], "relaxed_in": "r²SCAN", "starting_structure": "a calculated one from the Alexandria database"}, "ground_state": {"method": "r²SCAN", "program": "dft", "energy_above_hull_meV_per_atom": 54, "magnetic_order": "none"}, "notes_on_the_results": {"notes": ["Every transition is moved up by 1.34 eV, which makes the least direct gap 4.95 eV, as in HSE06. The band gap in HSE06 is 4.92 eV, and without phonons nothing is absorbed between the two.", "The transition across r²SCAN's least direct gap, at Γ, is weak: its Kane energy 2|p|²/m is 0.15 eV, as a mean over polarisations (0.23 across c and 0.00 along c). That is summed over the 2 transitions within about 0.03 eV of the lowest. The first transition at that point whose mean Kane energy is 1 eV or more lies 0.34 eV higher.", "Direct absorption that is under 1 per μm, but can still matter in a thick piece, begins at the least direct gap of 4.95 eV.", "Some polarisation reaches 1 per μm at 5.19 eV, and at 5.27 eV all of them do, a spread of 0.08 eV. By axis, it is first reached at 5.19 eV across c and 5.27 eV along c.", "Up to 12 eV, the mean ε₂, smoothed by 0.1 eV, has peaks of 1.4 at 6.3 eV, 1.6 at 7.3 eV, 1.9 at 8.3 eV and 1.5 at 11.4 eV."]}, "run_times": {"this_property": ["HSE06 single point with band energies (10 atoms, 50 k-points, bands at 3 k-points): 19 s on 16 vCPUs (Intel Xeon).", "r²SCAN single point with independent-particle optics (10 atoms, 5×5×5 k-mesh, 64 bands, k·p interpolation between the k-points): 40 s on 4 vCPUs (Intel Xeon).", "r²SCAN single point with independent-particle optics (10 atoms, 5×5×5 k-mesh, 1 k-point for the optics, 18 empty bands): 14 s on 4 vCPUs (Intel Xeon).", "Together these used 8.7 vCPU-minutes."]}}